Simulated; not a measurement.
{"formula": "Y3Cu11Si4", "space_group": "P6_3/mmc", "property": "orbital make-up of the electronic states", "method": {"name": "r²SCAN, with Löwdin's projections of the states", "program": "our DFT code", "known_error": "In our tests on 61 crystals, our DFT code and VASP agreed within 0.05 eV on a centre and 1 point on a share nine times in ten, but another choice of orbitals often changes a share by 10 to 60% of itself, and typically moves a centre by 0.1 eV, or by 0.3 for an early metal's d and 0.7 for a metal's p."}, "notes": ["Our DFT code projects the states on free atoms' orbitals, made orthogonal by Löwdin's method, and our own script averages over energy, so counts and shares are approximate.", "A shell's centre is the mean energy of the middle 80% of its filled states, over all its element's atoms, and its marks are the means around their 10% and 90% points. Its count includes its share of the bonds, so a formally empty shell has one too.", "Energies are from the Fermi level, and states are counted down to −12 eV, or −17 for Y 4d and Si 3p. A shell may have gaps between its marks, so its centre is a mean and needn't be a level. Weight in a distant band can pull a mark far out, and the centre too.", "Densities of states are of both spins, and are converged to about 5%, except beside narrow peaks and in dips. Those at the Fermi level are averaged over about 0.1 eV, so beside a steep edge they take in its tail.", "The rest of the states lies in shells that aren't named, such as most elements' outer s, or in no orbital, as between the atoms. Most metals' empty p shells aren't projected on, so their neighbours' counts and shares take in part of that weight.", "The d shell of Y is wide enough to take in part of the neighbours' states, so its weight in the filled states and at the Fermi level can be too high."], "values": {"filled_shells": {"Y 4d": {"electrons_per_atom": 2.5, "centre_eV": -2.78, "lower_mark_eV": -7.1, "upper_mark_eV": -0.4}, "Cu 3d": {"electrons_per_atom": 9.7, "centre_eV": -3.43, "lower_mark_eV": -4.7, "upper_mark_eV": -2.3}, "Si 3p": {"electrons_per_atom": 3.4, "centre_eV": -3.62, "lower_mark_eV": -6.3, "upper_mark_eV": -0.9}}, "states_at_the_fermi_level_per_eV_per_atom": 0.34, "mean_states_per_eV_per_atom_in_ranges_from_the_fermi_level": {"−1.5 to 0 eV": 0.43, "−0.3 to 0 eV": 0.33, "0 to 0.3 eV": 0.39, "0 to 1.5 eV": 0.32}, "shares_at_the_fermi_level_percent": {"Y 4d": 32, "Si 3p": 20, "Cu 3d": 14, "the rest": 34}, "states_at_the_fermi_level_per_eV_per_atom_of_its_element": {"Y 4d": 0.64, "Cu 3d": 0.079, "Si 3p": 0.3}}, "structure": {"cell": {"a": 8.376, "c": 8.556}, "sites": [["Y", "6h", 0.1983, 0.3966, 0.25], ["Cu", "4f", "1/3", "2/3", 0.5118], ["Cu", "6h", 0.5665, 0.133, 0.25], ["Cu", "12k", 0.1509, 0.3018, 0.5912], ["Si", "2b", 0, 0, 0.25], ["Si", "6g", 0.5, 0, 0]], "relaxed_in": "r²SCAN", "starting_structure": "a calculated one from the Materials Cloud three-dimensional crystals database, as copied in the data set Massive Atomic Diversity"}, "ground_state": {"method": "r²SCAN", "program": "our DFT code", "energy_above_hull_meV_per_atom": 89, "magnetic_order": "none"}, "notes_on_the_results": {"notes": ["Within 1.5 eV of the Fermi level the density of states, per eV and atom and averaged over about 0.1 eV, is highest (0.75) at −1.45 eV. Within 1.5 eV of the Fermi level it is lowest (0.18) at +0.80 eV."]}, "run_times": {"this_property": ["Our DFT code, r²SCAN single point with density of states (36 atoms, 100 k-points, 648-point k-mesh for the density of states): 86 s on 16 vCPUs (AMD EPYC)."]}}